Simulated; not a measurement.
{"formula": "La3N2Br3", "space_group": "Cmcm", "property": "relaxed structure and formation energy", "method": {"name": "r²SCAN+rVV10", "program": "dft"}, "notes": ["The hull is built from a list of measured and predicted phases of these elements, in the same method. Most of those were relaxed by a learned potential and then loosely by DFT, which in a few left the potential's cell as it was.", "A label such as La1 counts that element's sites, in the structure's order.", "The formation energy is relative to double hcp La, N₂ molecules and solid Br₂.", "The gap in r²SCAN+rVV10 is typically 20 to 30% too narrow, by our tests."], "values": {"formation_energy_eV_per_atom": -2.048, "energy_above_hull_meV_per_atom": 78, "cohesive_energy_eV_per_atom": 5.39, "band_gap_eV": 1.51, "gap_is_direct": false, "least_direct_gap_eV": 1.87, "density_g_per_cm3": 5.8, "volume_Å3_per_atom": 24.5, "magnetic_order": "none", "dimensions_of_bonding": 3, "is_polar": false, "nearest_neighbours_Å": {"La–N": 2.34, "La–Br": 2.99}, "neighbours": {"La1": "2 N at 2.38 Å (142° apart), 6 Br (2 at 3.04 and 4 at 3.46 Å) and 8 La (2 at 4.03, 2 at 4.04 and 4 at 4.08 Å)", "La2": "3 N (1 at 2.34 and 2 at 2.44 Å), 5 Br (1 at 2.99, 2 at 3.25 and 2 at 3.73 Å) and 2 La at 3.56 Å [1 more Br at 4.28 Å]", "N": "4 La (1 at 2.34, 1 at 2.38 and 2 at 2.44 Å)", "Br1": "4 La (2 at 2.99 and 2 at 3.04 Å)", "Br2": "6 La (2 at 3.25, 2 at 3.46 and 2 at 3.73 Å)"}, "lowest_mixture_of_other_formulas": [{"formula": "La2NBr3", "space_group": "I4_1/a", "share_of_atoms": 0.75, "formation_energy_eV_per_atom": -2.248, "structure_is_by_analogy": true}, {"formula": "LaN", "space_group": "I4mm", "share_of_atoms": 0.25, "formation_energy_eV_per_atom": -1.593, "structure_is_from": "our own calculations"}], "energy_above_that_mixture_meV_per_atom": 37}, "structure": {"cell": {"a": 4.026, "b": 14.054, "c": 13.855}, "sites": [["La", "4c", 0, 0.2105, 0.25], ["La", "8f", 0, 0.1514, 0.5354], ["N", "8f", 0, 0.2656, 0.0873], ["Br", "4c", 0, 0.8721, 0.25], ["Br", "8f", 0, 0.4441, 0.6211]], "relaxed_in": "r²SCAN+rVV10", "before_relaxation": {"source": "a calculated one from the Alexandria database", "space_group": "Cmcm", "cell": {"a": 4.083, "b": 14.975, "c": 13.815}, "sites": [["La", "4c", 0, 0.2179, 0.25], ["La", "8f", 0, 0.157, 0.5324], ["N", "8f", 0, 0.2674, 0.0862], ["Br", "4c", 0, 0.8714, 0.25], ["Br", "8f", 0, 0.4316, 0.6214]]}}, "notes_on_the_results": {"notes": ["DFT reaches this structure both by itself and after a learned potential has taken the relaxation's first steps. No distortion of lower symmetry was looked for, except any that an order of spins or orbitals brings, so the crystal may be unstable against one.", "Through its 2 N and 6 Br, La1 shares faces with 4 La, edges with 6 La, and corners with 8 La. Through its 3 N and 5 Br, La2 shares faces with 4 La, edges with 7 La, and corners with 5 La.", "The crystal's strongest bonds, judged by their lengths, formed layers before its relaxation, and now form a three-dimensional network. A bond that joins them, La–Br, has shortened from 4.13 to 3.73 Å.", "The crystal lies 78 meV per atom above another structure of this formula, one from our own calculations in space group Cmcm too but with its atoms arranged differently. That structure has a formation energy of −2.126 eV per atom and 25.6 Å³ per atom, and is listed with 16 atoms in its primitive cell. On its own mesh of k-points, that structure's gap is 2.3 eV in r²SCAN+rVV10.", "The LaN in the mixture lies 10 meV per atom below a measured form, which is in space group Fm-3m (COD 1537959).", "The relaxed crystal is itself among the listed phases, one from Alexandria.", "No moments survive from a start with parallel spins.", "The band gap is indirect, from the zone-boundary point k = (0.5, 0.5, 0) to the zone-boundary point k = (0, 1, 0). The least direct gap lies at the zone-boundary point k = (0, 1, 0). Here k is in the reciprocal axes of the conventional cell."], "on_the_method": {"known_error": "On compounds with a large volume per atom in our tests, it missed measured formation enthalpies by 0.06 eV per atom and volumes by 1.7% on average. Its competing phases and elements may have used any of our builds. Put on one zero, their energies agreed within 0.13 meV per atom in nine of ten, but about one magnetic run in fifty ended in another state."}}, "run_times": {"relaxation_and_ground_state": ["The learned potential PET-MAD, first guess at the structure, which DFT may not use (16 atoms): 14 s on 4 vCPUs (AMD EPYC).", "r²SCAN+rVV10 single point, 3 runs (16 atoms): from 19 s (24 k-points, spin-polarised) to 23 s (96 k-points) on 4 vCPUs (AMD EPYC), summing to 62 s.", "r²SCAN+rVV10 relaxation, 3 runs (16 atoms): from 5 s (20 k-points, 2 steps) to 10 s (24 k-points, 6 steps) on 16 vCPUs, summing to 24 s.", "r²SCAN+rVV10 single point with band energies (16 atoms, 24 k-points, bands at 60 k-points): 10 s on 16 vCPUs (AMD EPYC).", "r²SCAN+rVV10 single point with band energies (16 atoms, 24 k-points, bands at 12 k-points): 17 s on 4 vCPUs (AMD EPYC).", "Together these used 15 vCPU-minutes."]}}